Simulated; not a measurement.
{"property": "binding of a point defect to a dislocation", "host": "GaP", "host_structure": "zinc-blende", "dislocation": "Lomer edge dislocation", "burgers_vector": "1/2⟨110⟩, 3.86 Å long", "line": "⟨110⟩", "glide_plane": "{001}", "core": "P core", "form": "5/7 ring (rings as seen along the line)", "defect": "As in place of P", "series": ["Substitutes for P, and its vacancy, at the Lomer edge dislocation (P core) in GaP, by defect", "As in place of P at the dislocations of GaP, by dislocation"], "definition": "The defect's energy in the perfect crystal less that at its best place found at the core, each over the same cell without it, so that a positive value means attraction. The defect is defined by the atoms added and removed, and may take any shape. The main value has the Fermi level at the middle of each method's own gap, and on each side the charge that HSE06 makes stable there, among those found. The cores' own bands keep their filling.", "cell": "A periodic cell of 560 atoms, 15.4 Å long along the line, has two straight dislocations of opposite sign. Each lies 19 Å from the nearest other, and the cell was strained to cancel its mean stress, except along the line. The two cores are chemically unlike, and can carry opposite charges, which shifts each one's electrostatic potential. One dislocation takes the defect.", "method": "Plane-wave PAW DFT in our DFT code, at 0 K, with no vibrations or spin–orbit coupling. Every run has a cutoff of 330 eV (the middle of its fade, and below the program's default for many elements) and Gaussian smearing of 0.01 eV. r²SCAN relaxed the structures, at its own lattice. The values in HSE06 and a dielectric-dependent r²SCAN hybrid (10.7% exact exchange, which is 1/ε∞ in r²SCAN) are single points on those. Each supercell's energy follows our DFT code's search for lower electronic states, magnetic ones included. The reference is a perfect supercell of 576 atoms with the same length along the line. Forces are under 0.02 eV/Å, at the k-point (¼, ¼, ¼). Charged cells have Kumagai and Oba's correction, with r²SCAN's static permittivity (a mean of 11.4), and the two cells are aligned by the potential at the atoms farthest from the cores. A charge counts only where our own test finds its carriers bound to the defect, and not spread through the cell or along a core. A carrier that only a hybrid's own relaxation would trap is missed.", "search": "At the core the learned potential PET-MAD made 57 relaxations, from unlike sites and from random leaps. At each charge of the main search another learned potential relaxed 37 starts. DFT relaxed 12 structures: the lowest of those and some sites picked for their strain or bonding, and at other charges its own lowest and some with a bond opened. The perfect crystal was searched likewise, with 3 in DFT.", "known_errors": "This kind of calculation missed its small check against measurements. In Si, r²SCAN binds neutral O 44% and neutral B 90% more strongly than measured, and neutral Au 53% more weakly, though measurements average over sites. A weaker check of sites, mostly against images of nitride alloys, passed with 9 of 10: in eight cases in GaN, AlN and diamond (four from one experiment) r²SCAN puts the solute on the observed side of the core, as its size alone would, and in GaN it picks the dislocation that gathers more Al, but not the one that gathers more Mg. Binding energies in other hosts, and the charge levels, are unchecked. In 15 repeats, a cell with 1.8 times the atoms changed r²SCAN's binding by 0.025 eV (3%) on average, and by up to 0.08 eV (20%) for a charged dopant in GaAs. In 5, a longer line changed it by 0.016 eV (1%) on average. In 29 random cases, two searches from different seeds, one twice as wide and neither with exchanges of atoms, gave main values within 0.05 eV in 25. For a vacancy and an interstitial in SiC they differed by 0.6 and 0.7 eV (19 and 66%). In 6 cases the energy at some charge differed by over 0.1 eV, so the other charges and the levels are less sure. On 67 bindings in 14 semiconductors, r²SCAN in VASP differed by 0.024 eV (2%) on average, and at most by 0.18 eV (43%), for Cu in InP. That leaves out five in which VASP ended in another spin state, and those in which it gave no value. In 58 tests of r²SCAN, PBEsol and RPBE on small cells, these settings gave forces within 0.5% of those at 600 eV with the default cores.", "doubts": ["Some of these results are doubtful; see the notes after them."], "charge": {"at_the_core": 0, "in_the_perfect_crystal": 0}, "binding_energy_eV": {"r²SCAN": 0.21, "HSE06": 0.21, "dielectric-dependent r²SCAN hybrid": 0.21}, "by_charge": {"+2": {"r²SCAN at the core": "leaves holes in a band", "r²SCAN in the perfect crystal": "leaves holes in a band"}, "0": {"r²SCAN at the core": "4 Ga at 2.47–2.52 Å, 0.0 μB", "r²SCAN in the perfect crystal": "4 Ga at 2.42 Å, 0.0 μB", "binding_eV": {"r²SCAN": 0.21, "HSE06": 0.21}}, "−2": {"r²SCAN at the core": "leaves electrons in a band", "r²SCAN in the perfect crystal": "leaves electrons in a band"}}, "charge_levels": {"about": "Transitions between the charges that count, in eV above the perfect crystal's valence edge, so with no shallow, hydrogen-like ones. HSE06 has only the charges that r²SCAN makes stable, or nearly so, in or near its gap, at the core or in the crystal. The core's are given only within the window in which the clean core stays neutral, as judged by the clean array's bands and by opening a bond to trap two carriers.", "r²SCAN": {"crystal's_gap": 1.85, "in_the_perfect_crystal": "none found", "window": [0.34, 1.14], "at_the_core": "none found", "binding_eV_with_the_Fermi_level_at_the_window's_ends": [0.21, 0.21]}, "HSE06": {"crystal's_gap": 2.23, "in_the_perfect_crystal": "none found", "window": [0.37, 1.59], "at_the_core": "none found", "binding_eV_with_the_Fermi_level_at_the_window's_ends": [0.21, 0.21]}}, "by_place": {"about": "r²SCAN's binding at each unlike place that it relaxed, with the charge 0 there and in the perfect crystal. ", "columns": ["x from the core's middle (Å)", "y", "the clean site's volume (% over the crystal's)", "nearest atoms", "binding (eV)"], "rows": [[0.0, -4.9, 8.7, "4 Ga at 2.47–2.52 Å", 0.21], [2.2, -2.2, 11.5, "4 Ga at 2.45–2.61 Å", 0.2], [-4.7, 0.5, 3.4, "4 Ga at 2.40–2.58 Å", 0.12], [-9.7, -7.9, -0.1, "4 Ga at 2.40–2.44 Å", 0.0, "between the dislocations"], [-1.2, 1.0, 0.9, "1 P + 3 Ga at 2.35–2.44 Å", -0.01], [0.0, 3.9, -10.9, "4 Ga at 2.33–2.36 Å", -0.32]]}, "structures_in_r²SCAN": {"about": "Of the main states. Atoms are given in Å from the guest, with z along the line, and at the core y normal to {001}. The crystal's nearest neighbours are 2.36 Å apart. A Löwdin charge depends on its basis, and suits only a comparison of the two places.", "clean_core": {"period_ang": 3.86, "in_7.71_ang_of_line": {"rings_of_3_4_5_or_7_atoms": {"5": 4, "7": 4}, "atoms_without_their_four_usual_neighbours": {"P bonded to 3 Ga and 1 P": 4}}, "shortest_and_longest_bonds_ang": {"Ga–P": [2.26, 2.55], "P–P": [2.24, 2.24]}, "least_and_greatest_bond_angle_deg": [94, 128]}, "at_the_core": {"ang_from_the_core's_middle": 4.9, "side": "away from the extra half-plane (stretched)", "clean_site's_Voronoi_volume_percent_over_the_crystal's": 8.7, "clean_site's_neighbours": {"Ga": 4}, "nearest_atoms": "4 Ga at 2.47–2.52 Å", "ang_off_its_site": 0.0, "host_atoms_that_moved_over_0.3_bonds": 0, "Lowdin_charge_e": -0.06, "moment_added_to_the_cell_muB": 0.0, "atoms": ["As 0.00 0.00 0.00", "Ga 0.00 1.48 1.97", "Ga 0.00 1.48 -1.97", "Ga -2.03 -1.50 0.00", "Ga 2.02 -1.51 0.00", "P 0.00 0.01 -3.87", "P 0.00 0.01 3.87", "P -1.94 -2.92 -1.93", "P 1.94 -2.92 -1.94", "P 1.94 -2.92 1.94", "P -1.94 -2.92 1.94", "P 4.01 -0.11 0.00", "P -4.02 -0.11 0.00", "P 2.21 2.74 -1.94", "P -2.21 2.74 -1.94", "P 2.21 2.74 1.94", "P -2.21 2.74 1.94"]}, "in_the_perfect_crystal": {"nearest_atoms": "4 Ga at 2.42 Å", "ang_off_its_site": 0.0, "host_atoms_that_moved_over_0.3_bonds": 0, "Lowdin_charge_e": -0.06, "moment_added_to_the_cell_muB": 0.0, "relaxation_volume_from_the_cell's_pressure_ang3": 4.7, "atoms": ["As 0.00 0.00 0.00", "Ga -1.14 0.81 -1.98", "Ga -1.14 0.81 1.98", "Ga 0.00 -2.42 0.00", "Ga 2.29 0.81 0.00", "P 0.00 0.00 3.87", "P 0.00 0.00 -3.87", "P 1.12 -3.16 1.94", "P 3.36 0.00 1.94", "P 1.12 -3.16 -1.94", "P 2.24 3.16 0.00", "P -2.24 -3.16 0.00", "P -1.12 3.16 1.94", "P -1.12 3.16 -1.94", "P -3.36 0.00 -1.94", "P -3.36 0.00 1.94", "P 3.36 0.00 -1.94"]}}, "notes_on_the_results": {"doubts": ["So whatever happens over about 5 Å from a core may owe more to the cell than to a lone dislocation."]}, "run_times": ["r²SCAN relaxation of the host alone in the dipole's cell, with a search for lower electronic states, in our DFT code (560 atoms): 37 s on one H200.", "a search of a defect's sites and shapes, with the learned potential PET-MAD, 2 runs (560 to 576 atoms): 169 to 281 s each on 16 vCPUs (AMD EPYC).", "r²SCAN relaxation of the defect in the dipole's cell, with a search for lower electronic states, in our DFT code, 12 runs (560 atoms): 43 to 81 s each on one H100.", "relaxations with a learned potential, and not DFT, 6 runs (560 to 576 atoms): 5 to 9 s each on one shared H100.", "HSE06 single point of the defect in the dipole's cell, with a search for lower electronic states, in our DFT code (560 atoms): 102 s on one H100.", "HSE06 single point of the host alone in the dipole's cell, with a search for lower electronic states, in our DFT code (560 atoms): 84 s on one H200.", "r²SCAN relaxation of carriers that the clean core traps, in the dipole's cell, with a search for lower electronic states, in our DFT code, 2 runs (560 atoms): 68 to 69 s each on one H200.", "dielectric-dependent r²SCAN hybrid single point of the defect in the dipole's cell, with a search for lower electronic states, in our DFT code (560 atoms): 127 s on one H100.", "dielectric-dependent r²SCAN hybrid single point of the host alone in the dipole's cell, with a search for lower electronic states, in our DFT code (560 atoms): 104 s on one H200.", "r²SCAN relaxation of the host alone in the perfect supercell, with a search for lower electronic states, in our DFT code (576 atoms): 35 s on one H200.", "r²SCAN relaxation of the defect in the perfect supercell, with a search for lower electronic states, in our DFT code (576 atoms): 50 s on one H100.", "r²SCAN relaxation of the defect in the perfect supercell, with a search for lower electronic states, in our DFT code, 2 runs (576 atoms): 55 to 65 s each on one H200.", "HSE06 single point of the defect in the perfect supercell, with a search for lower electronic states, in our DFT code (576 atoms): 106 s on one H200.", "HSE06 single point of the host alone in the perfect supercell, with a search for lower electronic states, in our DFT code (576 atoms): 79 s on one H200.", "dielectric-dependent r²SCAN hybrid single point of the defect in the perfect supercell, with a search for lower electronic states, in our DFT code (576 atoms): 137 s on one H100.", "dielectric-dependent r²SCAN hybrid single point of the host alone in the perfect supercell, with a search for lower electronic states, in our DFT code (576 atoms): 112 s on one H200."]}